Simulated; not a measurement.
{"formula": "YbAs", "space_group": "Fm-3m", "property": "the elastic constants, and the bulk, shear and Young's moduli", "method": {"name": "small strains, starting from the crystal as relaxed in AM05", "program": "VASP 6.6.1", "run_in": "AM05", "as_run": ["VASP strained the relaxed crystal, in AM05."], "in_general": "The cell is strained slightly along each independent direction, its atoms are relaxed, and the elastic constants are read from the stresses, in the ground state's own method and magnetic order. The moduli are Hill's means for a dense polycrystal at 0 K. They say how a perfect crystal gives at first, and nothing of when it yields or breaks. Our DFT code, VASP or ABINIT gives the forces and stresses, and our own scripts fit the constants to them. Outside our DFT code they also relax the atoms, and they correct VASP's stress for its cutoff."}, "notes": ["VASP strained the relaxed crystal, in AM05."], "caution": "Some of these results are doubtful; see the notes after them.", "values": {"bulk_modulus_in_GPa": 63, "shear_modulus_in_GPa": 32, "Young's_modulus_in_GPa": 83}, "structure": {"cell": {"a": 5.702}, "sites": [["Yb", "4a", 0, 0, 0], ["As", "4b", 0.5, 0.5, 0.5]], "relaxed_in": "AM05", "starting_structure": "a measured one from the Crystallography Open Database"}, "notes_on_the_results": {"notes": ["Elastic constants in GPa (atoms relaxed under strains of about 2%): C₁₁ = 162, C₁₂ = 13.5, C₄₄ = 17.2.", "A polycrystal, by Hill's mean: bulk modulus 63.1 GPa, shear modulus 32.5 GPa, Young's modulus 83.2 GPa, Poisson's ratio 0.28. The crystal is so anisotropic that the mean is only a rough guide, since Reuss's and Voigt's bounds put the shear modulus between 24.9 and 40.1 GPa."]}, "run_times": {"this_calculation": ["The learned potential PET-OMat, finite-difference Hessian to precondition DFT's relaxation, 2 runs (2 atoms): 1 s each on 4 vCPUs (Intel Xeon).", "VASP, AM05 relaxation in a fixed cell for the elastic constants, 2 runs (2 atoms, 20×20×20 k-mesh, 1 step): 2.5 to 2.7 min each on 16 vCPUs (Intel Xeon).", "Together these used 83 vCPU-minutes."]}}